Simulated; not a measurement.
{"formula": "HfRu3Ga2", "space_group": "P-3m1", "property": "orbital make-up of the electronic states", "method": {"name": "r²SCAN, with Löwdin's projections of the states", "program": "our DFT code", "known_error": "In our tests on 61 crystals, our DFT code and VASP agreed within 0.05 eV on a centre and 1 point on a share nine times in ten, but another choice of orbitals often changes a share by 10 to 60% of itself, and typically moves a centre by 0.1 eV, or by 0.3 for an early metal's d and 0.7 for a metal's p."}, "notes": ["Our DFT code projects the states on free atoms' orbitals, made orthogonal by Löwdin's method, and our own script averages over energy, so counts and shares are approximate.", "A shell's centre is the mean energy of the middle 80% of its filled states, over all its element's atoms, and its marks are the means around their 10% and 90% points. Its count includes its share of the bonds, so a formally empty shell has one too.", "Energies are from the Fermi level, and states are counted down to −12 eV, or −17 for Hf 5d, Ga 4s and Ga 4p. A shell may have gaps between its marks, so its centre is a mean and needn't be a level. Weight in a distant band can pull a mark far out, and the centre too.", "Densities of states are of both spins, and are converged to about 5%, except beside narrow peaks and in dips. Those at the Fermi level are averaged over about 0.1 eV, so beside a steep edge they take in its tail.", "The rest of the states lies in shells that aren't named, such as most elements' outer s, or in no orbital, as between the atoms. Most metals' empty p shells aren't projected on, so their neighbours' counts and shares take in part of that weight.", "These states are calculated without spin–orbit coupling, which would split Hf 5d."], "structure": {"cell": {"a": 4.377, "c": 5.269}, "sites": [["Hf", "1a", 0, 0, 0], ["Ru", "1b", 0, 0, 0.5], ["Ru", "2d", "1/3", "2/3", 0.1894], ["Ga", "2d", "1/3", "2/3", 0.6825]], "relaxed_in": "r²SCAN", "starting_structure": "a calculated one from the Alexandria database"}, "values": {"filled_shells": {"Hf 5d": {"electrons_per_atom": 2.8, "centre_eV": -2.93, "lower_mark_eV": -6.1, "upper_mark_eV": -1.1}, "Ru 4d": {"electrons_per_atom": 7.4, "centre_eV": -2.14, "lower_mark_eV": -4.4, "upper_mark_eV": -0.5}, "Ga 4s": {"electrons_per_atom": 1.0, "centre_eV": -7.29, "lower_mark_eV": -8.9, "upper_mark_eV": -3.6}, "Ga 4p": {"electrons_per_atom": 2.1, "centre_eV": -3.41, "lower_mark_eV": -6.3, "upper_mark_eV": -1.0}}, "states_at_the_fermi_level_per_eV_per_atom": 0.59, "mean_states_per_eV_per_atom_in_ranges_from_the_fermi_level": {"−1.5 to 0 eV": 1.06, "−0.3 to 0 eV": 0.65, "0 to 0.3 eV": 0.43, "0 to 1.5 eV": 0.26}, "shares_at_the_fermi_level_percent": {"Ru 4d": 80, "Ga 4p": 9, "Hf 5d": 4, "Ga 4s": 2, "the rest": 5}, "states_at_the_fermi_level_per_eV_per_atom_of_its_element": {"Hf 5d": 0.15, "Ru 4d": 0.94, "Ga 4s": 0.03, "Ga 4p": 0.15}}, "ground_state": {"method": "r²SCAN", "program": "our DFT code", "energy_above_hull_meV_per_atom": 0, "magnetic_order": "none"}, "notes_on_the_results": {"notes": ["Within 1.5 eV of the Fermi level the density of states, per eV and atom and averaged over about 0.1 eV, is highest (1.54) at −0.65 eV. Within 1.5 eV of the Fermi level it is lowest (0.14) at +1.10 eV."]}, "run_times": {"this_property": ["Our DFT code, r²SCAN single point with density of states (6 atoms, 567 k-points, 3,757-point k-mesh for the density of states): 13 s on 16 vCPUs (AMD EPYC)."]}}